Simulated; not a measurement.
{"formula": "Tb7RhI12", "space_group": "R-3", "property": "point defect", "of": {"defect": "Tb vacancy", "site": ["Tb", "3a", 0, 0, 0]}, "method": {"name": "r²SCAN+rVV10 supercell at one k-point, searched from several starting structures in PBEsol, corrected for its size, and set against HSE06's band edges", "program": "VASP 6.6.1, with our DFT code for the band edges and the permittivity, and pydefect 0.10.1 for the correction"}, "notes": ["Charges from +3 to −1 were calculated, in a supercell of 60 atoms whose images lie 10.7 Å apart. There, at one mean-value k-point, away from Γ, VASP relaxed 15 defect structures with PBEsol, and then, with r²SCAN+rVV10, the best at each charge that the defect held. A relaxation stops, often at its first step in the second functional, once it is predicted to gain under 4 meV more in the first or 8 meV in the second, and that gain is counted. One that runs out of steps may have up to 50 meV left. The size correction (after Kumagai and Oba) uses a static permittivity of 10.1 to 18.6 by axis, from our DFT code's perturbation theory with r²SCAN. That functional gives this crystal a direct gap of only 0.19 eV, so the permittivity is a rough one, from a coarse k-mesh that avoids the points of high symmetry. Of two sites it is on the one that is lowest at a charge of +1, by 1.19 eV in PBEsol. Its other charges were started only there, and on another site its levels may differ.", "The remaining notes are on the crystal's structure and ground state.", "Tb is calculated as trivalent, with its 4f electrons held in the core, so their moment and levels are left out. Its PAW file is pslibrary's, regenerated with an added f projector that was set by agreement with VASP.", "The ground state's values with spin–orbit coupling are our DFT code's without it, plus the changes that VASP finds in r²SCAN, since our DFT code can't add it with our PAW files that hold 4f electrons in the core."], "caution": "Some of these results are doubtful; see the notes after them.", "values": {"host_band_gap_eV": 0.45, "stable_charges": [0, -1], "further_charges_may_be_stable": true, "transition_levels": [{"charges": "0/-1", "above_valence_band_eV": null, "below_conduction_band_eV": null}], "formation_energy_with_fermi_level_at_valence_band_top_eV": {"0": null, "-1": 0.38}, "formation_energy_with_fermi_level_in_mid_gap_eV": 0.16, "growth_for_these_energies": {"favours_the_defect": "most", "chemical_potentials_from_elements_at_0_K_eV": {"Tb": -0.57}, "in_equilibrium_with": ["solid Tb₆RhI₁₀ (structure by analogy)", "solid TbI₃ (structure by analogy)"]}, "opposite_growth": {"chemical_potentials_from_elements_at_0_K_eV": {"Tb": 0.0}, "in_equilibrium_with": ["elemental Tb"], "adds_to_formation_energy_eV": 0.57}}, "structure": {"cell": {"a": 15.436, "c": 10.733}, "sites": [["Tb", "3a", 0, 0, 0], ["Tb", "18f", 0.0442, 0.16, 0.3591], ["Rh", "3b", 0, 0, 0.5], ["I", "18f", 0.016, 0.5876, 0.16], ["I", "18f", 0.0507, 0.1817, 0.8401]], "relaxed_in": "r²SCAN+rVV10", "starting_structure": "a calculated one from the Materials Project"}, "ground_state": {"method": "r²SCAN+rVV10", "program": "our DFT code", "energy_above_hull_meV_per_atom": 0, "magnetic_order_without_4f_moments": "none"}, "notes_on_the_results": {"notes": ["Aligned by the mean electrostatic potential, HSE06's valence-band top lies 0.13 eV below r²SCAN+rVV10's, and its conduction-band bottom 0.18 eV above r²SCAN+rVV10's, whose gap is 0.14 eV with the supercell's settings. These values leave out spin–orbit coupling, which hardly changes the ground state's gap. The 4f electrons of Tb are held in the core, so any band edge, level or trapping that they would bring is left out. Unless it is said below, a deep level stays put while those edges move, so its depth changes by that edge's shift.", "The level (0/−1) isn't settled: at a charge of 0, not every starting structure settled in the search for a distortion that traps its hole. It isn't known whether the defect can turn positive.", "At a charge of −1, its 6 nearest I (at first 3.04 Å away) move about 0.05 Å outwards.", "These further numbers aren't settled. A state at a charge of 0 isn't counted, since some of the charge is in a band. If it is counted, then by r²SCAN+rVV10's own states, at +1, 0 and −1, (0/−1) lies 0.08 eV above the valence-band top. A carrier in a wide orbital is counted from its band edge there, and moves with it from r²SCAN to HSE06. The energy of so spread a hole depends on the cell. At its one k-point, the perfect crystal's highest filled level lies 0.05 eV below the valence-band top.", "A separate search, for the crystal's doping limits, found this defect lower, with a formation energy at the valence-band top of 0.68 eV at a charge of −2, though perhaps on another site. So a stable charge or a level may be missing or wrong here.", "These numbers aren't settled, and are only for information. With the Fermi level at the valence-band top, the formation energy came out at 0.29 eV or less at a charge of 0. A bound isn't a run's energy, but that of the next charge with a weakly bound carrier added.", "I₂ is taken as no richer than at 1000 K and 1 bar, and all else is at 0 K. With the Fermi level less than 0.06 eV below the conduction-band bottom its energy is below zero, so it would form until it had pushed the Fermi level back.", "The remaining notes are on the crystal's structure and ground state.", "The ground state's band edges weren't searched for again with spin–orbit coupling, so its gap with that may be too wide.", "In r²SCAN+rVV10, a gap as narrow as this crystal's is often half the real one, or less."], "on_the_method": {"known_error": "This sort of defect wasn't checked systematically, but donors' levels deeper than 0.1 eV were 0.4 eV from measured ones on average, and anion vacancies' 0.6 eV; formation energies were 0.5 eV off for Schottky and Frenkel pairs, nearly all in halides, and a like calculation of neutral oxygen vacancies was 0.8 eV off."}}, "run_times": {"this_property": ["Our DFT code, r²SCAN single point (20 atoms, 3×3×3 k-mesh): 43 s on 4 vCPUs (Intel Xeon).", "Our DFT code, r²SCAN single point (20 atoms, 4×4×4 k-mesh): 16 s on 16 vCPUs (Intel Xeon).", "Our DFT code, r²SCAN single point with band energies, 3 runs (20 atoms, 28 k-points): from 14 s (bands at 15 k-points) to 22 s (bands at 46 k-points) on 16 vCPUs (AMD EPYC), summing to 55 s.", "Our DFT code, r²SCAN single point with band energies (20 atoms, 3×3×3 k-mesh, bands at 4 k-points): 22 s on 4 vCPUs (Intel Xeon).", "Our DFT code, HSE06 single point with band energies, 2 runs (20 atoms, 3×3×3 k-mesh): 8.9 min (bands at 4 k-points) and 14 min (bands at 9 k-points) on 32 vCPUs (Intel Xeon).", "Our DFT code, HSE06 single point (20 atoms, 3×3×3 k-mesh): 2.7 min on 32 vCPUs (Intel Xeon).", "Our DFT code, r²SCAN DFPT permittivity and Born charges with their ground state (20 atoms, 3×3×3 k-mesh): 8.7 min on 16 vCPUs (AMD EPYC).", "Our DFT code, r²SCAN DFPT Γ-point phonons with their ground state (20 atoms, 3×3×3 k-mesh): 59 min on 16 vCPUs (Intel Xeon).", "pydefect, finite-size charge corrections, 15 runs: 2 to 3 s each on 4 vCPUs, summing to 34 s.", "Its runs, timed or not, include those on the perfect crystal, and any on an element, but not those behind its hull of competing phases."]}}